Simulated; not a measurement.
{"formula": "BaYFe4O7", "space_group": "C2", "property": "magnetic ordering temperature, exchange couplings and magnons", "method": {"name": "r²SCAN linear response, with a classical Monte Carlo", "program": "The DFT code and UppASD 6.0.2"}, "notes": ["These values belong to the calculated collinear order, which may well not be the real one, and another order would have others.", "The spins are turned slightly, with all the electrons free to relax, and the energy is mapped on E = −Σ J e·e over pairs of unit vectors, so a positive J favours parallel spins.", "The response leaves out the U with which the crystal was relaxed.", "The model leaves out anisotropy, which can hold a collinear order against a small gain.", "The Curie–Weiss temperature is much rougher than an ordering temperature, and can have the wrong sign where couplings compete.", "A coupling's neighbours are the number of such pairs that an atom of its first site has, on average.", "An element's sites are numbered as they come in the structure.", "The remaining notes are on the crystal's structure and ground state.", "In our tests on oxides, the gap in r²SCAN with a U missed measured ones by 0.5 eV on average, and was about as often too wide as too narrow.", "r²SCAN+U can choose the wrong magnetic order, or give one to a crystal that really has none.", "With a U, an order of the d orbitals can distort a crystal far more than it really does."], "caution": "Some of these results are doubtful; see the notes after them.", "values": {"neel_temperature_K": null, "mean_field_temperature_K": null, "curie_weiss_temperature_K": -127, "model_keeps_the_order": false, "magnon_bandwidth_meV": null, "mean_spins_with_what_they_induce_μB": {"Fe1": 4.34, "Fe2": 3.87}, "chief_couplings": [{"pair": "Fe1–Fe1", "distance_Å": 2.72, "neighbours": 1, "spins": "parallel", "J_meV": 132.2}, {"pair": "Fe1–Fe1", "distance_Å": 3.34, "neighbours": 1, "spins": "opposed", "J_meV": -20.8}, {"pair": "Fe1–Fe2", "distance_Å": 3.04, "neighbours": 1, "spins": "opposed", "J_meV": -27.4}, {"pair": "Fe1–Fe2", "distance_Å": 3.17, "neighbours": 1, "spins": "opposed", "J_meV": -11.6}, {"pair": "Fe1–Fe2", "distance_Å": 3.32, "neighbours": 1, "spins": "parallel", "J_meV": -10.6}, {"pair": "Fe1–Fe2", "distance_Å": 3.34, "neighbours": 1, "spins": "opposed", "J_meV": -15.2}, {"pair": "Fe2–Fe2", "distance_Å": 3.11, "neighbours": 1, "spins": "opposed", "J_meV": -30.9}, {"pair": "Fe2–Fe2", "distance_Å": 3.22, "neighbours": 1, "spins": "parallel", "J_meV": -27.6}]}, "structure": {"cell": {"a": 8.54, "b": 9.407, "c": 6.028, "beta": 132.32}, "sites": [["Ba", "2a", 0, 0, 0], ["Y", "2b", 0, 0.2525, 0.5], ["Fe", "4c", 0.0235, 0.6464, 0.7466], ["Fe", "4c", 0.2449, 0.3888, 0.2599], ["O", "2a", 0, 0.5218, 0], ["O", "2b", 0, 0.0151, 0.5], ["O", "2b", 0, 0.4977, 0.5], ["O", "4c", 0.1965, 0.7781, 0.4074], ["O", "4c", 0.2011, 0.2292, 0.0033]], "relaxed_in": "r²SCAN+U (U = 2.5 eV on Fe)", "starting_structure": "a calculated one from the Materials Project"}, "ground_state": {"method": "r²SCAN+U", "program": "dft", "energy_above_hull_meV_per_atom": 48, "magnetic_order": "antiferromagnetic"}, "notes_on_the_results": {"notes": ["In this calculation it is an insulator, with a gap of 0.38 eV. That is judged on a k-mesh, between whose points so narrow a gap may close. The moments on O2 (0.20 μB) and O3 (0.27 μB) count as induced, and not as spins. Induced moments are by Hirshfeld's partitioning.", "All of one atom's couplings add up to: Fe1 +194, Fe2 +45.9 meV. In such a sum each counts as positive where it favours this order. The model fades them out between 7 and 14 Å, and each sum is of the faded ones, though the chief couplings are given whole. In the model, parallel spins lie 81 meV per spin above this order, with the structure held.", "Cooled in UppASD, the model ends in a spiral or canted state, 1.6 meV per spin below this order. That gain is 2.6% of the cooled state's energy. In that state the Fe1–Fe2 pairs at 3.04 Å that are opposed in this order have a mean cosine of −0.72, and the Fe2–Fe2 pairs at 3.22 Å that are parallel in this order have a mean cosine of −0.07.", "In a classical Monte Carlo (UppASD) the cooled state orders at 102 K, against 629 K in mean field. Since that state isn't the collinear order that was calculated, neither of its temperatures is given as a value. Couplings from small turns may not hold so far from the calculated order, so they suggest only that turning some spins would lower it. Many other orders have almost the same energy, and the order in which the simulated sample began may only be frozen in, so the Monte Carlo's figure is an upper bound.", "The response is on a k-mesh of 100 points, with a smearing of 0.05 eV.", "With the same couplings, quantum spins that all had one S would have mean-field and Curie–Weiss temperatures (S + 1)/S times as large as these classical ones. But the model's moments differ in size, and if the real spins do too, no such factor holds.", "For Cr, Mn, Fe and Ni, r²SCAN's couplings are usually too strong (judging by Alaei et al., arXiv:2504.15764). Classical spins order too low, which partly hides that in the temperature.", "The remaining notes are on the crystal's structure and ground state.", "The crystal's relaxation began in space group I-4 with 13 atoms in the primitive cell, and didn't keep that symmetry.", "The lowest calculated mixture of competing phases rests on the fitted energy of Fe, with which that metal's compounds are usually off by 0.1 eV for each of its atoms, and seldom by over 0.3. Alloys and other metal-rich compounds of Fe are left out in r²SCAN+U, and one of them might lower the mixture."]}, "run_times": {"this_property": ["r²SCAN single point (26 atoms, 45 k-points, spin-polarised, light settings): 46 s on 16 vCPUs (AMD EPYC).", "r²SCAN single point with exchange couplings (26 atoms, 100 k-points, spin-polarised): 33 min on 16 vCPUs (Intel Xeon).", "UppASD, classical Heisenberg Monte Carlo temperature scan with the model's ground state (8 spins and 1,036 couplings per cell, supercells of some thousands of spins): 2.9 min on 2 vCPUs (AMD EPYC).", "Together these used 9.0 vCPU-hours."]}}